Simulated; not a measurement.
{"material": "amorphous SiO₂/largely crystalline HfO₂ with an oxide layer of Ac", "family": "dipole layers between amorphous silica and largely crystalline hafnia", "design": {"dopant": "Ac", "codopant": null, "share": 50}, "added_cations_1e14_per_cm2": {"Ac": 7.26}, "method": "Learned potentials made this structure. NEP89 quenched the two films, and PET-MAD relaxed them, and then, with every mass set to 25 u, melted the middle of the stack at 5000 K, held it at 3200 K for 4.5 ps, cooled it to 1400 K in 9 ps and then to 100 K, and relaxed it. r²SCAN at 500 eV (PAW, Γ point, dipole correction) then relaxed it for up to 12 steps, towards 0.12 eV/Å. Atoms tagged 0 stayed where the potentials put them, and those tagged 2 moved as one body. The undoped stacks' and crystalline oxides' values were calculated beforehand in the DFT code, with the same PAW files. A threshold shift is the vacuum step of a blank, which is the same stack with a layer of HfO₂, less this stack's.", "check_against_measurements": "This method missed its check: for six elements, differences between mean shifts were 0.32 V off, where 0.25 was allowed and predicting no change gives 0.44. That supports a large change's direction, and not its size. The other quantities are unchecked. No measured shift was compared for Ac.", "limits": "There is no silicon channel, gate metal or fixed charge, and the layer was put at the interface by hand. The potentials have no explicit long-range electrostatics. PET-MAD's energies favour large dipoles more than r²SCAN's do, so it probably exaggerates differences between layers. The slab's free faces can set its gap. The melt's height is fixed by an assumed volume for each oxide, which the added thickness mostly repeats.", "note": "This is one small glass. Its step scatters from glass to glass by 0.6 to 1.2 V, depending on the layer, so only the mean of many is a prediction. A state's shares are as the DFT code divides it among the atoms, and another division would give other shares.", "zero_of_the_shifts": "The blank only adds HfO₂ to HfO₂, which should shift nothing, yet its vacuum step lies 0.26 ± 0.05 V from that of the stack with no layer, for an unknown cause. So the zero of these shifts is unsure by about that much, and those from the blank were mostly more negative than the measured ones.", "threshold_shift_of_all_cells_V": {"mean": -0.705, "standard_error": 0.076, "cells": 128, "mean_from_the_stack_with_no_layer": -0.44}, "r2SCAN": {"vacuum_step_hafnia_less_silica_eV": -0.395, "slab_gap_eV": 3.827, "highest_filled_state_shares": {"O": 0.93, "Si": 0.0, "Hf": 0.02, "Ac": 0.05}, "lowest_empty_state_shares": {"O": 0.66, "Si": 0.09, "Hf": 0.03, "Ac": 0.22}, "threshold_shift_V": -1.295, "largest_force_left_eV_per_angstrom": 0.215, "dopants": {"Ac": {"effective_coordination_number": 5.21, "oxygen_bond_angstrom": 2.504, "share_of_its_oxygens_on_Si": 0.16, "share_of_its_oxygens_on_Hf": 0.72}}, "Si_O_Si_bridges": 46, "oxygens_on_one_Si": 4, "O_O_bonds": 0}, "structure_from_the_learned_potentials": {"cell_angstrom": [10.5, 10.5, 30.0], "elements": "O O O O O O O O O Si O O Si Si O Si Si Si O O O O O O O Si O O O O O Si O O O O O O O O O O Si Si Si O Si O O O Si O O O Si Si O O Si Si Si O Si O Si Si O O Si O Si Si O Hf O O O O O O O Hf Hf O O O Hf Hf O Hf O O O Hf Hf O Hf O O O Hf O O O O O O Hf O O O O Hf O O Hf O Hf Hf O O O O Hf O Hf O O O O O Hf O Hf Hf O Hf Hf O Hf O Hf O O Ac O Ac Ac O O Ac O O Ac O O O Ac O Ac O O Ac O", "tags": "10010001001010111010110111011000110111100011001000000010111011111011000022212112122111212112221111111212121121222111112212211211122222122122212211111111111111111111", "positions_angstrom": [[2.553, 2.424, 10.335], [7.977, 2.748, 6.951], [0.426, 9.484, 7.534], [2.06, 9.578, 12.089], [2.584, 2.646, 5.824], [4.185, 0.449, 6.285], [9.515, 9.741, 5.347], [1.636, 5.706, 9.987], [2.039, 4.202, 7.85], [7.746, 1.691, 8.147], [10.055, 10.207, 12.36], [6.371, 1.012, 7.69], [2.212, 1.048, 9.526], [0.568, 9.525, 5.907], [5.742, 4.192, 13.585], [5.25, 4.768, 9.732], [1.579, 5.747, 11.591], [9.56, 9.828, 8.321], [5.524, 0.469, 10.27], [1.297, 8.131, 5.41], [8.62, 6.162, 10.178], [3.168, 10.293, 9.706], [8.597, 4.931, 5.71], [9.148, 7.855, 12.131], [7.487, 2.165, 9.67], [2.456, 2.757, 11.914], [0.085, 3.268, 6.322], [7.842, 5.51, 12.532], [5.494, 5.445, 11.229], [8.351, 9.051, 7.566], [9.152, 0.88, 8.151], [5.559, 10.349, 6.943], [5.812, 6.779, 13.696], [0.021, 5.753, 12.088], [2.138, 6.81, 7.586], [0.835, 0.584, 10.245], [9.376, 9.353, 9.897], [6.384, 2.163, 12.013], [2.08, 4.308, 12.223], [9.245, 4.48, 8.294], [2.243, 1.184, 7.976], [7.773, 6.522, 7.661], [9.013, 6.286, 11.732], [3.289, 8.467, 12.147], [9.147, 3.828, 6.786], [1.614, 5.299, 5.527], [5.363, 2.645, 13.157], [8.038, 7.598, 5.324], [1.598, 0.23, 5.574], [6.657, 4.666, 8.921], [1.607, 3.85, 6.332], [4.051, 5.562, 8.844], [10.165, 6.702, 6.69], [6.602, 9.758, 5.803], [6.074, 1.975, 10.427], [1.216, 6.734, 6.25], [0.727, 2.13, 17.04], [3.973, 8.738, 13.572], [4.657, 9.714, 9.709], [2.69, 1.112, 6.407], [6.212, 5.578, 12.733], [2.492, 7.002, 12.087], [8.925, 9.354, 11.467], [4.414, 8.582, 10.903], [0.976, 0.247, 11.831], [8.066, 5.465, 8.841], [5.02, 3.157, 9.99], [7.498, 9.829, 11.933], [8.619, 6.443, 6.288], [5.19, 9.317, 8.175], [2.451, 5.576, 8.598], [8.099, 9.102, 5.954], [5.616, 3.907, 22.858], [4.146, 7.408, 24.246], [2.85, 2.161, 24.621], [1.785, 5.722, 21.025], [5.292, 9.157, 24.671], [6.913, 3.901, 19.017], [1.757, 2.145, 20.969], [8.145, 3.909, 22.668], [0.262, 5.558, 17.39], [6.732, 5.657, 23.149], [1.481, 2.16, 23.146], [1.909, 7.445, 18.972], [9.492, 5.491, 20.443], [1.03, 9.324, 16.93], [1.483, 9.159, 23.144], [0.635, 5.88, 19.3], [0.044, 2.157, 24.672], [3.181, 0.38, 20.582], [4.285, 5.664, 20.812], [2.851, 9.162, 24.618], [2.849, 5.663, 24.62], [4.146, 0.407, 24.248], [8.355, 3.782, 20.469], [4.36, 3.902, 18.979], [3.069, 3.906, 20.587], [1.898, 0.511, 18.947], [9.796, 0.216, 19.108], [5.307, 2.105, 17.174], [5.597, 2.234, 19.265], [2.896, 7.409, 22.661], [7.216, 6.956, 18.818], [5.29, 5.657, 24.671], [4.276, 2.156, 20.824], [8.1, 5.66, 24.625], [9.582, 2.16, 20.82], [5.539, 3.59, 15.963], [0.366, 3.91, 22.859], [7.497, 9.144, 20.791], [0.367, 7.41, 22.858], [0.044, 9.159, 24.671], [9.396, 7.409, 24.251], [9.374, 3.346, 18.648], [4.69, 9.313, 16.351], [5.597, 5.554, 19.252], [3.554, 4.025, 15.631], [0.753, 9.214, 18.909], [4.144, 3.906, 24.249], [8.146, 0.409, 22.667], [9.862, 7.772, 19.378], [8.102, 2.161, 24.626], [8.147, 7.408, 22.667], [0.512, 2.213, 19.208], [4.477, 7.169, 18.735], [6.733, 2.159, 23.151], [4.335, 9.14, 20.632], [6.986, 2.141, 20.982], [6.966, 5.626, 20.993], [2.895, 0.409, 22.662], [5.618, 0.409, 22.859], [9.398, 0.408, 24.25], [0.367, 0.409, 22.855], [1.481, 5.66, 23.145], [3.248, 7.442, 20.528], [5.292, 2.158, 24.676], [6.734, 9.158, 23.148], [8.327, 0.564, 20.53], [5.62, 7.408, 22.858], [9.396, 3.908, 24.253], [8.101, 9.161, 24.624], [8.276, 7.218, 20.531], [2.893, 3.909, 22.664], [0.043, 5.659, 24.674], [1.28, 4.403, 15.641], [1.715, 9.221, 20.904], [4.129, 7.054, 15.598], [0.1, 8.246, 14.898], [1.394, 1.673, 12.558], [5.762, 5.386, 16.884], [5.868, 9.115, 18.553], [7.197, 0.814, 18.828], [5.526, 1.776, 14.494], [6.358, 9.796, 13.994], [1.585, 3.983, 19.158], [7.616, 3.401, 15.944], [8.124, 10.04, 15.47], [8.323, 5.436, 16.989], [4.408, 0.533, 18.873], [3.128, 0.686, 16.815], [9.254, 6.593, 15.238], [1.888, 6.644, 15.103], [8.665, 1.411, 16.841], [3.853, 2.493, 12.635]]}, "structure_after_r2SCAN": {"cell_angstrom": [10.5, 10.5, 30.0], "elements": "O O O O O O O O O Si O O Si Si O Si Si Si O O O O O O O Si O O O O O Si O O O O O O O O O O Si Si Si O Si O O O Si O O O Si Si O O Si Si Si O Si O Si Si O O Si O Si Si O Hf O O O O O O O Hf Hf O O O Hf Hf O Hf O O O Hf Hf O Hf O O O Hf O O O O O O Hf O O O O Hf O O Hf O Hf Hf O O O O Hf O Hf O O O O O Hf O Hf Hf O Hf Hf O Hf O Hf O O Ac O Ac Ac O O Ac O O Ac O O O Ac O Ac O O Ac O", "tags": "10010001001010111010110111011000110111100011001000000010111011111011000022212112122111212112221111111212121121222111112212211211122222122122212211111111111111111111", "positions_angstrom": [[2.466, 2.474, 10.277], [7.977, 2.748, 6.951], [0.426, 9.484, 7.534], [2.003, 9.542, 12.036], [2.584, 2.646, 5.824], [4.185, 0.449, 6.285], [9.515, 9.741, 5.347], [1.612, 5.634, 9.956], [2.039, 4.202, 7.85], [7.746, 1.691, 8.147], [10.011, 10.183, 12.303], [6.371, 1.012, 7.69], [2.188, 1.064, 9.523], [0.568, 9.525, 5.907], [5.655, 4.102, 13.515], [5.231, 4.737, 9.702], [1.547, 5.702, 11.558], [9.56, 9.828, 8.321], [5.516, 0.48, 10.226], [1.297, 8.131, 5.41], [8.6, 6.176, 10.164], [3.17, 10.336, 9.724], [8.597, 4.931, 5.71], [9.107, 7.815, 12.111], [7.495, 2.188, 9.641], [2.428, 2.73, 11.866], [0.085, 3.268, 6.322], [7.791, 5.395, 12.445], [5.42, 5.372, 11.207], [8.351, 9.051, 7.566], [9.152, 0.88, 8.151], [5.559, 10.349, 6.943], [5.83, 6.724, 13.627], [-0.01, 5.693, 11.992], [2.138, 6.81, 7.586], [0.804, 0.579, 10.203], [9.454, 9.267, 9.852], [6.409, 2.255, 11.896], [2.077, 4.279, 12.219], [9.245, 4.48, 8.294], [2.243, 1.184, 7.976], [7.773, 6.522, 7.661], [8.976, 6.236, 11.742], [3.244, 8.434, 12.086], [9.147, 3.828, 6.786], [1.614, 5.299, 5.527], [5.349, 2.534, 13.06], [8.038, 7.598, 5.324], [1.598, 0.23, 5.574], [6.657, 4.666, 8.921], [1.607, 3.85, 6.332], [4.051, 5.562, 8.844], [10.165, 6.702, 6.69], [6.602, 9.758, 5.803], [6.059, 1.985, 10.354], [1.216, 6.734, 6.25], [0.903, 1.983, 16.623], [3.915, 8.678, 13.5], [4.644, 9.723, 9.706], [2.69, 1.112, 6.407], [6.172, 5.491, 12.693], [2.417, 6.999, 11.979], [8.911, 9.3, 11.395], [4.373, 8.557, 10.843], [0.931, 0.22, 11.786], [8.066, 5.465, 8.841], [4.981, 3.116, 9.846], [7.458, 9.787, 11.693], [8.619, 6.443, 6.288], [5.19, 9.317, 8.175], [2.451, 5.576, 8.598], [8.099, 9.102, 5.954], [5.971, 3.809, 22.432], [4.502, 7.31, 23.819], [3.206, 2.063, 24.194], [2.091, 5.62, 20.605], [5.648, 9.059, 24.244], [7.196, 3.833, 18.621], [2.07, 2.051, 20.539], [8.501, 3.811, 22.242], [0.424, 5.51, 17.039], [7.088, 5.559, 22.722], [1.837, 2.063, 22.719], [2.241, 7.334, 18.52], [9.784, 5.393, 20.011], [1.418, 9.145, 16.519], [1.838, 9.061, 22.717], [0.919, 5.821, 18.894], [0.399, 2.059, 24.246], [3.485, 0.314, 20.148], [4.578, 5.562, 20.385], [3.207, 9.064, 24.192], [3.205, 5.566, 24.193], [4.501, 0.31, 23.822], [8.667, 3.692, 20.037], [4.652, 3.773, 18.548], [3.352, 3.802, 20.142], [2.196, 0.437, 18.519], [10.119, 0.095, 18.71], [5.888, 1.907, 16.873], [5.932, 2.134, 18.94], [3.251, 7.311, 22.234], [7.511, 6.877, 18.411], [5.646, 5.559, 24.244], [4.586, 2.091, 20.474], [8.456, 5.562, 24.198], [9.917, 2.087, 20.408], [5.708, 3.47, 15.766], [0.721, 3.812, 22.432], [7.818, 9.049, 20.405], [0.722, 7.312, 22.431], [0.4, 9.061, 24.244], [9.752, 7.311, 23.824], [9.601, 3.194, 18.21], [5.007, 9.289, 16.037], [5.884, 5.469, 18.849], [3.67, 3.262, 15.527], [1.099, 9.138, 18.47], [4.5, 3.809, 23.822], [8.502, 0.311, 22.24], [10.204, 7.705, 19.018], [8.458, 2.063, 24.199], [8.503, 7.31, 22.24], [0.786, 2.104, 18.752], [4.777, 7.11, 18.339], [7.089, 2.062, 22.724], [4.643, 9.059, 20.218], [7.326, 2.056, 20.595], [7.279, 5.543, 20.585], [3.251, 0.312, 22.236], [5.973, 0.312, 22.432], [9.754, 0.31, 23.823], [0.723, 0.311, 22.428], [1.837, 5.563, 22.718], [3.562, 7.368, 20.098], [5.648, 2.06, 24.249], [7.089, 9.061, 22.722], [8.698, 0.46, 20.134], [5.975, 7.31, 22.431], [9.751, 3.81, 23.826], [8.457, 9.064, 24.197], [8.591, 7.129, 20.099], [3.249, 3.812, 22.238], [0.399, 5.562, 24.247], [1.415, 4.16, 15.351], [2.05, 9.112, 20.476], [4.123, 7.057, 15.664], [0.299, 8.047, 14.597], [1.371, 1.64, 12.523], [5.875, 5.298, 16.58], [6.219, 9.095, 18.172], [7.527, 0.704, 18.521], [5.563, 1.552, 14.285], [6.4, 9.509, 13.874], [1.858, 3.887, 18.702], [7.754, 3.355, 15.463], [8.253, 9.722, 15.358], [8.524, 5.349, 16.563], [4.71, 0.502, 18.508], [3.449, 0.796, 16.349], [9.54, 6.247, 14.707], [2.078, 6.374, 14.841], [8.754, 1.335, 16.435], [3.849, 2.39, 12.494]]}, "run_times": ["melt and quench of 2 cells with the learned potential PET-MAD, 64 runs (164 atoms): 2,915 to 5,634 s each on 4 vCPUs (AMD EPYC, Intel Xeon).", "r²SCAN relaxation, 128 runs (164 atoms): 361 to 2,056 s each on 16 vCPUs (AMD EPYC, Intel Xeon).", "HSE06 single point, 4 runs (164 atoms): 862 to 1,192 s each on 16 vCPUs (AMD EPYC)."]}